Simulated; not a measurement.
{"material": "amorphous Si₀.₈La₀.₂O₁.₉ on GaN", "family": "amorphous insulators on GaN and silicon carbide", "design": {"channel": "GaN", "host": "Si", "guest": "La", "share": 0.2, "nitrogen": 0}, "what": "one periodic stack of amorphous Si₀.₈La₀.₂O₁.₉ and GaN(0001), with two interfaces", "formula": "Ga120La8H18N120O85Si32", "method": "Quenched from the melt with the learned potential PET-MAD, and partly relaxed in r²SCAN with the channel's inner planes held. The barriers use this stack's line-up, HSE06 edges for the channel, and dielectric-dependent PBE0 edges for the vibrating glass. The channel is two mirrored halves, whose backs are capped with hydrogen and face each other across a gap.", "check_against_measurements": {"summary": "Barriers for holes were compared with 18 photoemission values from three groups, mostly of simple oxides on GaN. A change of insulator within one group's values was 0.63 eV off, against 1.03 eV for predicting no change, but among the metal oxides alone it was hardly better than predicting no change. Barriers for electrons failed the same check (1.6 eV off, no better than no change), and oxynitrides, the interface's own dipole and the other properties are unchecked.", "properties": {"barrier for holes": {"bar": "missed, with an error in a change of 0.63 eV, where 0.5 was allowed and predicting no change gives 1.03", "least_change_taken_as_resolved": "0.65 eV"}}, "failed": {"barrier for electrons": "an error in a change of 1.63 eV, against a bar of 0.50 and 1.60 for predicting no change"}}, "known_limit": "Against 12 measured cases on GaN and SiC, ten of this method's conduction edges were within about 0.8 eV, as often high as low. MgO's was about 3 eV too low, and that of an oxide of Al and Ti 1.5 eV too high. So a change in the barrier for electrons between insulators was no better than predicting none.", "caveats": ["By our own rule, a cell is partly crystallised if its cations' strongest Bragg peak is over half a perfect crystal's. Glassy ones have 0.15 to 0.4 of it, and some lie between.", "The hybrid's gaps of these glasses can miss those of real films by about 2 eV either way. Silica's is 9.9 eV against a measured 8.9 (Afanas'ev and Stesmans, 2000), and MgO's barriers on GaN are 2.3 eV for holes and 0.1 for electrons, against a measured 1.2 and 2.8 (Supardan and colleagues, 2019)."], "against_photoemission": "This very pair wasn't compared. In the check's SiO₂ on GaN, the barrier for holes is within 0.1 eV of the median of 2 series of measurements (whose values span 1.2 eV). This design may miss by another amount.", "quench_ps": 13.8, "partly_crystallised": false, "strongest_bragg_peak_of_the_cations": 0.204, "barriers_ev": {"electrons": 4.193, "holes": 0.827}, "r2scan_gap_at_one_k_point_ev": 1.602, "largest_force_left_ev_angstrom": 0.087, "structure_from_learned_potential": {"lattice_angstrom": [[9.567, 5.524, 0.0], [-9.567, 5.524, 0.0], [0.0, 0.0, 48.588]], "sites_fractional": [["Ga", 0.9912, 0.4987, 0.5757], ["Ga", 0.1732, 0.8315, 0.5753], ["Ga", 0.9983, 0.9988, 0.578], ["Ga", 0.1637, 0.3453, 0.5778], ["Ga", 0.3164, 0.654, 0.5782], ["Ga", 0.3279, 0.1686, 0.5744], ["Ga", 0.4997, 0.4994, 0.5714], ["Ga", 0.6553, 0.8288, 0.578], ["Ga", 0.4993, 1.0, 0.5832], ["Ga", 0.661, 0.3311, 0.5772], ["Ga", 0.8299, 0.6677, 0.5751], ["Ga", 0.8405, 0.1677, 0.5791], ["N", 0.1593, 0.6595, 0.5622], ["N", 0.3379, 0.0046, 0.5648], ["N", 0.1582, 0.1711, 0.5649], ["N", 0.3337, 0.5003, 0.5627], ["N", 0.4872, 0.8288, 0.5668], ["N", 0.4983, 0.332, 0.5614], ["N", 0.6666, 0.6702, 0.5627], ["N", 0.8269, 0.9938, 0.5657], ["N", 0.6688, 0.1647, 0.5669], ["N", 0.8252, 0.4995, 0.5641], ["N", 0.0024, 0.8311, 0.5644], ["N", 0.9964, 0.3347, 0.5633], ["Ga", 0.1661, 0.6654, 0.5231], ["Ga", 0.3357, 0.0009, 0.5243], ["Ga", 0.165, 0.1677, 0.5242], ["Ga", 0.3322, 0.5, 0.523], ["Ga", 0.4975, 0.8332, 0.5253], ["Ga", 0.5004, 0.3326, 0.5224], ["Ga", 0.6674, 0.6683, 0.5228], ["Ga", 0.8324, 0.9994, 0.5248], ["Ga", 0.6668, 0.1655, 0.5255], ["Ga", 0.8321, 0.4995, 0.5237], ["Ga", 0.0008, 0.8333, 0.5238], ["Ga", 0.9994, 0.333, 0.5237], ["N", 0.0, 0.5, 0.5108], ["N", 0.1667, 0.8333, 0.5108], ["N", 0.0, 0.0, 0.5108], ["N", 0.1667, 0.3333, 0.5108], ["N", 0.3333, 0.6667, 0.5108], ["N", 0.3333, 0.1667, 0.5108], ["N", 0.5, 0.5, 0.5108], ["N", 0.6667, 0.8333, 0.5108], ["N", 0.5, 0.0, 0.5108], ["N", 0.6667, 0.3333, 0.5108], ["N", 0.8333, 0.6667, 0.5108], ["N", 0.8333, 0.1667, 0.5108], ["Ga", 0.0, 0.5, 0.4705], ["Ga", 0.1667, 0.8333, 0.4705], ["Ga", 0.0, 0.0, 0.4705], ["Ga", 0.1667, 0.3333, 0.4705], ["Ga", 0.3333, 0.6667, 0.4705], ["Ga", 0.3333, 0.1667, 0.4705], ["Ga", 0.5, 0.5, 0.4705], ["Ga", 0.6667, 0.8333, 0.4705], ["Ga", 0.5, 0.0, 0.4705], ["Ga", 0.6667, 0.3333, 0.4705], ["Ga", 0.8333, 0.6667, 0.4705], ["Ga", 0.8333, 0.1667, 0.4705], ["N", 0.1667, 0.6667, 0.4574], ["N", 0.3333, 1.0, 0.4574], ["N", 0.1667, 0.1667, 0.4574], ["N", 0.3333, 0.5, 0.4574], ["N", 0.5, 0.8333, 0.4574], ["N", 0.5, 0.3333, 0.4574], ["N", 0.6667, 0.6667, 0.4574], ["N", 0.8333, 1.0, 0.4574], ["N", 0.6667, 0.1667, 0.4574], ["N", 0.8333, 0.5, 0.4574], ["N", 0.0, 0.8333, 0.4574], ["N", 1.0, 0.3333, 0.4574], ["Ga", 0.1667, 0.6667, 0.4171], ["Ga", 0.3333, 1.0, 0.4171], ["Ga", 0.1667, 0.1667, 0.4171], ["Ga", 0.3333, 0.5, 0.4171], ["Ga", 0.5, 0.8333, 0.4171], ["Ga", 0.5, 0.3333, 0.4171], ["Ga", 0.6667, 0.6667, 0.4171], ["Ga", 0.8333, 1.0, 0.4171], ["Ga", 0.6667, 0.1667, 0.4171], ["Ga", 0.8333, 0.5, 0.4171], ["Ga", 0.0, 0.8333, 0.4171], ["Ga", 1.0, 0.3333, 0.4171], ["N", 0.0, 0.5, 0.4039], ["N", 0.1667, 0.8333, 0.4039], ["N", 0.0, 0.0, 0.4039], ["N", 0.1667, 0.3333, 0.4039], ["N", 0.3333, 0.6667, 0.4039], ["N", 0.3333, 0.1667, 0.4039], ["N", 0.5, 0.5, 0.4039], ["N", 0.6667, 0.8333, 0.4039], ["N", 0.5, 0.0, 0.4039], ["N", 0.6667, 0.3333, 0.4039], ["N", 0.8333, 0.6667, 0.4039], ["N", 0.8333, 0.1667, 0.4039], ["Ga", 0.0, 0.5, 0.3636], ["Ga", 0.1667, 0.8333, 0.3636], ["Ga", 0.0, 0.0, 0.3636], ["Ga", 0.1667, 0.3333, 0.3636], ["Ga", 0.3333, 0.6667, 0.3636], ["Ga", 0.3333, 0.1667, 0.3636], ["Ga", 0.5, 0.5, 0.3636], ["Ga", 0.6667, 0.8333, 0.3636], ["Ga", 0.5, 0.0, 0.3636], ["Ga", 0.6667, 0.3333, 0.3636], ["Ga", 0.8333, 0.6667, 0.3636], ["Ga", 0.8333, 0.1667, 0.3636], ["N", 0.1667, 0.6667, 0.3505], ["N", 0.3333, 1.0, 0.3505], ["N", 0.1667, 0.1667, 0.3505], ["N", 0.3333, 0.5, 0.3505], ["N", 0.5, 0.8333, 0.3505], ["N", 0.5, 0.3333, 0.3505], ["N", 0.6667, 0.6667, 0.3505], ["N", 0.8333, 1.0, 0.3505], ["N", 0.6667, 0.1667, 0.3505], ["N", 0.8333, 0.5, 0.3505], ["N", 0.0, 0.8333, 0.3505], ["N", 1.0, 0.3333, 0.3505], ["H", 0.3333, 1.0, 0.3295], ["H", 0.1667, 0.1667, 0.3295], ["H", 0.3333, 0.5, 0.3295], ["H", 0.5, 0.8333, 0.3295], ["H", 0.6667, 0.6667, 0.3295], ["H", 0.6667, 0.1667, 0.3295], ["H", 0.8333, 0.5, 0.3295], ["H", 0.0, 0.8333, 0.3295], ["H", 1.0, 0.3333, 0.3295], ["Ga", 0.0009, 0.4975, 0.0017], ["Ga", 0.1706, 0.8329, 0.0035], ["Ga", 0.0009, 0.0021, 0.001], ["Ga", 0.1715, 0.3336, 0.9991], ["Ga", 0.3394, 0.6684, 0.0011], ["Ga", 0.3304, 0.1637, 0.9972], ["Ga", 0.4941, 0.4959, 0.0052], ["Ga", 0.6661, 0.8366, 0.0014], ["Ga", 0.5022, 0.9996, 0.9992], ["Ga", 0.67, 0.3366, 0.9999], ["Ga", 0.8317, 0.6641, 0.9986], ["Ga", 0.8411, 0.1665, 0.0001], ["N", 0.1692, 0.6661, 0.013], ["N", 0.3351, 0.9999, 0.013], ["N", 0.1685, 0.1651, 0.013], ["N", 0.3334, 0.5017, 0.0149], ["N", 0.5029, 0.8362, 0.0147], ["N", 0.498, 0.3298, 0.0122], ["N", 0.6661, 0.6637, 0.0122], ["N", 0.8345, 0.999, 0.0148], ["N", 0.6705, 0.1684, 0.0116], ["N", 0.8354, 0.5045, 0.0139], ["N", 0.9999, 0.8288, 0.0121], ["N", 0.0066, 0.3338, 0.0138], ["Ga", 0.1671, 0.6661, 0.0539], ["Ga", 0.3346, 0.001, 0.0535], ["Ga", 0.1674, 0.1668, 0.053], ["Ga", 0.332, 0.4999, 0.0546], ["Ga", 0.5006, 0.8342, 0.054], ["Ga", 0.4994, 0.3312, 0.0534], ["Ga", 0.6678, 0.6673, 0.0537], ["Ga", 0.8337, 0.0005, 0.0541], ["Ga", 0.6676, 0.1665, 0.0527], ["Ga", 0.8336, 0.501, 0.0537], ["Ga", 0.9993, 0.8326, 0.0535], ["Ga", 0.0012, 0.3327, 0.0536], ["N", 0.0, 0.5, 0.0666], ["N", 0.1667, 0.8333, 0.0666], ["N", 0.0, 0.0, 0.0666], ["N", 0.1667, 0.3333, 0.0666], ["N", 0.3333, 0.6667, 0.0666], ["N", 0.3333, 0.1667, 0.0666], ["N", 0.5, 0.5, 0.0666], ["N", 0.6667, 0.8333, 0.0666], ["N", 0.5, 0.0, 0.0666], ["N", 0.6667, 0.3333, 0.0666], ["N", 0.8333, 0.6667, 0.0666], ["N", 0.8333, 0.1667, 0.0666], ["Ga", 0.0, 0.5, 0.1069], ["Ga", 0.1667, 0.8333, 0.1069], ["Ga", 0.0, 0.0, 0.1069], ["Ga", 0.1667, 0.3333, 0.1069], ["Ga", 0.3333, 0.6667, 0.1069], ["Ga", 0.3333, 0.1667, 0.1069], ["Ga", 0.5, 0.5, 0.1069], ["Ga", 0.6667, 0.8333, 0.1069], ["Ga", 0.5, 0.0, 0.1069], ["Ga", 0.6667, 0.3333, 0.1069], ["Ga", 0.8333, 0.6667, 0.1069], ["Ga", 0.8333, 0.1667, 0.1069], ["N", 0.1667, 0.6667, 0.1201], ["N", 0.3333, 1.0, 0.1201], ["N", 0.1667, 0.1667, 0.1201], ["N", 0.3333, 0.5, 0.1201], ["N", 0.5, 0.8333, 0.1201], ["N", 0.5, 0.3333, 0.1201], ["N", 0.6667, 0.6667, 0.1201], ["N", 0.8333, 1.0, 0.1201], ["N", 0.6667, 0.1667, 0.1201], ["N", 0.8333, 0.5, 0.1201], ["N", 0.0, 0.8333, 0.1201], ["N", 1.0, 0.3333, 0.1201], ["Ga", 0.1667, 0.6667, 0.1604], ["Ga", 0.3333, 1.0, 0.1604], ["Ga", 0.1667, 0.1667, 0.1604], ["Ga", 0.3333, 0.5, 0.1604], ["Ga", 0.5, 0.8333, 0.1604], ["Ga", 0.5, 0.3333, 0.1604], ["Ga", 0.6667, 0.6667, 0.1604], ["Ga", 0.8333, 1.0, 0.1604], ["Ga", 0.6667, 0.1667, 0.1604], ["Ga", 0.8333, 0.5, 0.1604], ["Ga", 0.0, 0.8333, 0.1604], ["Ga", 1.0, 0.3333, 0.1604], ["N", 0.0, 0.5, 0.1735], ["N", 0.1667, 0.8333, 0.1735], ["N", 0.0, 0.0, 0.1735], ["N", 0.1667, 0.3333, 0.1735], ["N", 0.3333, 0.6667, 0.1735], ["N", 0.3333, 0.1667, 0.1735], ["N", 0.5, 0.5, 0.1735], ["N", 0.6667, 0.8333, 0.1735], ["N", 0.5, 0.0, 0.1735], ["N", 0.6667, 0.3333, 0.1735], ["N", 0.8333, 0.6667, 0.1735], ["N", 0.8333, 0.1667, 0.1735], ["Ga", 0.0, 0.5, 0.2138], ["Ga", 0.1667, 0.8333, 0.2138], ["Ga", 0.0, 0.0, 0.2138], ["Ga", 0.1667, 0.3333, 0.2138], ["Ga", 0.3333, 0.6667, 0.2138], ["Ga", 0.3333, 0.1667, 0.2138], ["Ga", 0.5, 0.5, 0.2138], ["Ga", 0.6667, 0.8333, 0.2138], ["Ga", 0.5, 0.0, 0.2138], ["Ga", 0.6667, 0.3333, 0.2138], ["Ga", 0.8333, 0.6667, 0.2138], ["Ga", 0.8333, 0.1667, 0.2138], ["N", 0.1667, 0.6667, 0.227], ["N", 0.3333, 1.0, 0.227], ["N", 0.1667, 0.1667, 0.227], ["N", 0.3333, 0.5, 0.227], ["N", 0.5, 0.8333, 0.227], ["N", 0.5, 0.3333, 0.227], ["N", 0.6667, 0.6667, 0.227], ["N", 0.8333, 1.0, 0.227], ["N", 0.6667, 0.1667, 0.227], ["N", 0.8333, 0.5, 0.227], ["N", 0.0, 0.8333, 0.227], ["N", 1.0, 0.3333, 0.227], ["H", 0.3333, 1.0, 0.248], ["H", 0.1667, 0.1667, 0.248], ["H", 0.3333, 0.5, 0.248], ["H", 0.5, 0.8333, 0.248], ["H", 0.6667, 0.6667, 0.248], ["H", 0.6667, 0.1667, 0.248], ["H", 0.8333, 0.5, 0.248], ["H", 0.0, 0.8333, 0.248], ["H", 1.0, 0.3333, 0.248], ["Si", 0.2398, 0.3514, 0.9326], ["La", 0.9715, 0.0061, 0.7529], ["O", 0.3932, 0.3657, 0.7514], ["O", 0.8788, 0.8568, 0.6606], ["O", 0.7322, 0.6265, 0.9018], ["O", 0.8452, 0.049, 0.7813], ["O", 0.247, 0.7142, 0.8457], ["O", 0.7695, 0.6496, 0.8136], ["O", 0.4574, 0.8344, 0.9174], ["O", 0.8806, 0.7383, 0.7675], ["Si", 0.0132, 0.3812, 0.8443], ["Si", 0.391, 0.8182, 0.9476], ["O", 0.9931, 0.2255, 0.8454], ["O", 0.9793, 0.476, 0.9651], ["O", 0.6224, 0.6953, 0.7763], ["O", 0.3987, 0.4874, 0.6923], ["O", 0.7123, 0.1539, 0.8117], ["O", 0.0791, 0.3163, 0.9264], ["O", 0.52, 0.5009, 0.6109], ["Si", 0.2393, 0.638, 0.8161], ["O", 0.6432, 0.2204, 0.711], ["La", 0.0307, 0.7876, 0.8077], ["O", 0.0123, 0.7986, 0.9199], ["O", 0.1506, 0.0099, 0.7864], ["O", 0.4967, 0.9694, 0.7316], ["O", 0.7148, 0.1591, 0.7579], ["Si", 0.0991, 0.5005, 0.6308], ["O", 0.3844, 0.1465, 0.6936], ["O", 0.0724, 0.484, 0.8714], ["Si", 0.9643, 0.989, 0.6819], ["Si", 0.8395, 0.4204, 0.9471], ["O", 0.9755, 0.4974, 0.6132], ["O", 0.4399, 0.3481, 0.6534], ["O", 0.1654, 0.2486, 0.7817], ["O", 0.693, 0.8448, 0.9644], ["O", 0.8742, 0.531, 0.923], ["La", 0.2075, 0.4776, 0.702], ["O", 0.1788, 0.7337, 0.8954], ["O", 0.547, 0.0151, 0.6202], ["O", 0.1739, 0.1481, 0.8324], ["Si", 0.9189, 0.2185, 0.9341], ["O", 0.6111, 0.3124, 0.8364], ["O", 0.9374, 0.1895, 0.6124], ["O", 0.624, 0.3397, 0.6137], ["O", 0.0256, 0.7509, 0.6389], ["Si", 0.0141, 0.0876, 0.8445], ["O", 0.3536, 0.4906, 0.9182], ["O", 0.1332, 0.2522, 0.7283], ["Si", 0.4179, 0.8773, 0.7036], ["O", 0.5754, 0.9194, 0.7883], ["O", 0.9127, 0.9467, 0.8278], ["O", 0.6114, 0.7741, 0.6148], ["Si", 0.257, 0.9949, 0.6846], ["O", 0.2578, 0.356, 0.9662], ["O", 0.8384, 0.1009, 0.9103], ["O", 0.3742, 0.7196, 0.7112], ["O", 0.8936, 0.1602, 0.9649], ["Si", 0.6991, 0.2338, 0.8382], ["Si", 0.5867, 0.1375, 0.7396], ["La", 0.7227, 0.524, 0.8555], ["O", 0.3409, 0.1276, 0.9618], ["O", 0.5819, 0.2004, 0.6594], ["La", 0.4308, 0.7265, 0.7633], ["O", 0.8138, 0.2826, 0.9303], ["O", 0.1128, 0.9934, 0.6885], ["O", 0.7952, 0.6923, 0.6162], ["Si", 0.1876, 0.7901, 0.6385], ["O", 0.2494, 0.8096, 0.608], ["O", 0.1818, 0.6446, 0.6504], ["Si", 0.4821, 0.3347, 0.6226], ["O", 0.5747, 0.6189, 0.8559], ["O", 0.3901, 0.6572, 0.8093], ["O", 0.8607, 0.3675, 0.8409], ["O", 0.3393, 0.2138, 0.6104], ["O", 0.7064, 0.8973, 0.8746], ["O", 0.0348, 0.3698, 0.6534], ["Si", 0.225, 0.1638, 0.8005], ["Si", 0.8352, 0.8643, 0.9518], ["O", 0.373, 0.6854, 0.9647], ["Si", 0.7257, 0.6331, 0.7805], ["La", 0.6519, 0.7995, 0.8257], ["Si", 0.2339, 0.3404, 0.7535], ["O", 0.7661, 0.1249, 0.6546], ["O", 0.8835, 0.9683, 0.7097], ["Si", 0.3472, 0.1514, 0.9287], ["O", 0.6551, 0.1343, 0.8646], ["O", 0.4991, 0.1973, 0.7554], ["Si", 0.7134, 0.0703, 0.7849], ["O", 0.9842, 0.9712, 0.9642], ["O", 0.9923, 0.0387, 0.8771], ["Si", 0.9283, 0.1975, 0.6456], ["O", 0.5132, 0.947, 0.6758], ["O", 0.8192, 0.7003, 0.9561], ["O", 0.2704, 0.8801, 0.7032], ["O", 0.2292, 0.7998, 0.9478], ["Si", 0.8556, 0.6656, 0.923], ["O", 0.8252, 0.8742, 0.919], ["O", 0.2775, 0.9961, 0.913], ["O", 0.641, 0.4624, 0.774], ["Si", 0.935, 0.8247, 0.6328], ["Si", 0.1152, 0.6489, 0.8672], ["Si", 0.6323, 0.6517, 0.6265], ["Si", 0.4882, 0.3238, 0.7702], ["Si", 0.5139, 0.4727, 0.6759], ["O", 0.5998, 0.4133, 0.693], ["Si", 0.5521, 0.2488, 0.6887], ["O", 0.615, 0.616, 0.6587], ["O", 0.191, 0.711, 0.7929], ["O", 0.1189, 0.4712, 0.8195], ["Si", 0.8442, 0.9778, 0.8928], ["O", 0.4947, 0.9701, 0.9622], ["O", 0.991, 0.6686, 0.8537], ["La", 0.5886, 0.0856, 0.907], ["O", 0.503, 0.2277, 0.9167], ["O", 0.2487, 0.4936, 0.7501], ["O", 0.2122, 0.4971, 0.6086], ["O", 0.0009, 0.1305, 0.6644], ["La", 0.5372, 0.6721, 0.8992], ["O", 0.0099, 0.9595, 0.6139], ["O", 0.2706, 0.9402, 0.654], ["O", 0.3941, 0.2538, 0.7978], ["Si", 0.598, 0.0657, 0.6512], ["O", 0.701, 0.3871, 0.964], ["O", 0.2521, 0.2196, 0.9211], ["Si", 0.1721, 0.8326, 0.9188]]}, "structure_after_r2scan": {"lattice_angstrom": [[9.567, 5.524, 0.0], [-9.567, 5.524, 0.0], [0.0, 0.0, 48.588]], "sites_fractional": [["Ga", 0.992, 0.4989, 0.5759], ["Ga", 0.1738, 0.8314, 0.5756], ["Ga", 0.9987, 0.999, 0.5784], ["Ga", 0.1642, 0.3452, 0.5783], ["Ga", 0.3165, 0.654, 0.5787], ["Ga", 0.3284, 0.1689, 0.5748], ["Ga", 0.5002, 0.4994, 0.5719], ["Ga", 0.6557, 0.8286, 0.5783], ["Ga", 0.4999, 0.9995, 0.5836], ["Ga", 0.6612, 0.3309, 0.5774], ["Ga", 0.8305, 0.6682, 0.5758], ["Ga", 0.8412, 0.1678, 0.5794], ["N", 0.1602, 0.6597, 0.5623], ["N", 0.3385, 0.005, 0.565], ["N", 0.1585, 0.1709, 0.565], ["N", 0.3342, 0.5003, 0.5629], ["N", 0.4879, 0.8288, 0.5668], ["N", 0.4986, 0.3324, 0.5615], ["N", 0.6672, 0.6701, 0.5628], ["N", 0.8274, 0.9939, 0.5658], ["N", 0.6693, 0.1648, 0.5669], ["N", 0.8257, 0.5, 0.5642], ["N", 0.0028, 0.8311, 0.5645], ["N", 0.9973, 0.335, 0.5634], ["Ga", 0.1662, 0.6654, 0.5232], ["Ga", 0.3359, 0.0011, 0.5246], ["Ga", 0.165, 0.1678, 0.5245], ["Ga", 0.3323, 0.5001, 0.5233], ["Ga", 0.4974, 0.8331, 0.5256], ["Ga", 0.5004, 0.3328, 0.5226], ["Ga", 0.6676, 0.6683, 0.5231], ["Ga", 0.8323, 0.9993, 0.525], ["Ga", 0.6669, 0.1655, 0.5257], ["Ga", 0.8321, 0.4997, 0.5239], ["Ga", 0.0008, 0.8332, 0.5241], ["Ga", 0.9996, 0.3332, 0.5239], ["N", 0.0, 0.5, 0.5108], ["N", 0.1667, 0.8333, 0.5108], ["N", 0.0, 0.0, 0.5108], ["N", 0.1667, 0.3333, 0.5108], ["N", 0.3333, 0.6667, 0.5108], ["N", 0.3333, 0.1667, 0.5108], ["N", 0.5, 0.5, 0.5108], ["N", 0.6667, 0.8333, 0.5108], ["N", 0.5, 0.0, 0.5108], ["N", 0.6667, 0.3333, 0.5108], ["N", 0.8333, 0.6667, 0.5108], ["N", 0.8333, 0.1667, 0.5108], ["Ga", 0.0, 0.5, 0.4705], ["Ga", 0.1667, 0.8333, 0.4705], ["Ga", 0.0, 0.0, 0.4705], ["Ga", 0.1667, 0.3333, 0.4705], ["Ga", 0.3333, 0.6667, 0.4705], ["Ga", 0.3333, 0.1667, 0.4705], ["Ga", 0.5, 0.5, 0.4705], ["Ga", 0.6667, 0.8333, 0.4705], ["Ga", 0.5, 0.0, 0.4705], ["Ga", 0.6667, 0.3333, 0.4705], ["Ga", 0.8333, 0.6667, 0.4705], ["Ga", 0.8333, 0.1667, 0.4705], ["N", 0.1667, 0.6667, 0.4574], ["N", 0.3333, 1.0, 0.4574], ["N", 0.1667, 0.1667, 0.4574], ["N", 0.3333, 0.5, 0.4574], ["N", 0.5, 0.8333, 0.4574], ["N", 0.5, 0.3333, 0.4574], ["N", 0.6667, 0.6667, 0.4574], ["N", 0.8333, 1.0, 0.4574], ["N", 0.6667, 0.1667, 0.4574], ["N", 0.8333, 0.5, 0.4574], ["N", 0.0, 0.8333, 0.4574], ["N", 1.0, 0.3333, 0.4574], ["Ga", 0.1667, 0.6667, 0.4171], ["Ga", 0.3333, 1.0, 0.4171], ["Ga", 0.1667, 0.1667, 0.4171], ["Ga", 0.3333, 0.5, 0.4171], ["Ga", 0.5, 0.8333, 0.4171], ["Ga", 0.5, 0.3333, 0.4171], ["Ga", 0.6667, 0.6667, 0.4171], ["Ga", 0.8333, 1.0, 0.4171], ["Ga", 0.6667, 0.1667, 0.4171], ["Ga", 0.8333, 0.5, 0.4171], ["Ga", 0.0, 0.8333, 0.4171], ["Ga", 1.0, 0.3333, 0.4171], ["N", 0.0, 0.5, 0.4039], ["N", 0.1667, 0.8333, 0.4039], ["N", 0.0, 0.0, 0.4039], ["N", 0.1667, 0.3333, 0.4039], ["N", 0.3333, 0.6667, 0.4039], ["N", 0.3333, 0.1667, 0.4039], ["N", 0.5, 0.5, 0.4039], ["N", 0.6667, 0.8333, 0.4039], ["N", 0.5, 0.0, 0.4039], ["N", 0.6667, 0.3333, 0.4039], ["N", 0.8333, 0.6667, 0.4039], ["N", 0.8333, 0.1667, 0.4039], ["Ga", 0.0, 0.5, 0.3636], ["Ga", 0.1667, 0.8333, 0.3636], ["Ga", 0.0, 0.0, 0.3636], ["Ga", 0.1667, 0.3333, 0.3636], ["Ga", 0.3333, 0.6667, 0.3636], ["Ga", 0.3333, 0.1667, 0.3636], ["Ga", 0.5, 0.5, 0.3636], ["Ga", 0.6667, 0.8333, 0.3636], ["Ga", 0.5, 0.0, 0.3636], ["Ga", 0.6667, 0.3333, 0.3636], ["Ga", 0.8333, 0.6667, 0.3636], ["Ga", 0.8333, 0.1667, 0.3636], ["N", 0.1667, 0.6667, 0.3505], ["N", 0.3333, 1.0, 0.3505], ["N", 0.1667, 0.1667, 0.3505], ["N", 0.3333, 0.5, 0.3505], ["N", 0.5, 0.8333, 0.3505], ["N", 0.5, 0.3333, 0.3505], ["N", 0.6667, 0.6667, 0.3505], ["N", 0.8333, 1.0, 0.3505], ["N", 0.6667, 0.1667, 0.3505], ["N", 0.8333, 0.5, 0.3505], ["N", 0.0, 0.8333, 0.3505], ["N", 1.0, 0.3333, 0.3505], ["H", 0.3333, 1.0, 0.3295], ["H", 0.1667, 0.1667, 0.3295], ["H", 0.3333, 0.5, 0.3295], ["H", 0.5, 0.8333, 0.3295], ["H", 0.6667, 0.6667, 0.3295], ["H", 0.6667, 0.1667, 0.3295], ["H", 0.8333, 0.5, 0.3295], ["H", 0.0, 0.8333, 0.3295], ["H", 1.0, 0.3333, 0.3295], ["Ga", 0.0005, 0.4968, 0.0011], ["Ga", 0.1724, 0.8335, 0.0013], ["Ga", 0.0025, 0.0034, 0.0015], ["Ga", 0.1728, 0.3343, 0.9989], ["Ga", 0.3402, 0.6693, 0.0005], ["Ga", 0.3323, 0.1648, 0.9968], ["Ga", 0.4957, 0.4971, 0.0046], ["Ga", 0.6666, 0.8376, 0.0016], ["Ga", 0.5037, 0.0016, 0.9993], ["Ga", 0.6707, 0.3377, 0.9995], ["Ga", 0.833, 0.6657, 0.9985], ["Ga", 0.8406, 0.1668, 0.9995], ["N", 0.1693, 0.6663, 0.0125], ["N", 0.3352, 0.0003, 0.0128], ["N", 0.171, 0.1668, 0.0131], ["N", 0.3346, 0.5028, 0.0146], ["N", 0.5032, 0.8368, 0.0147], ["N", 0.4994, 0.3312, 0.0122], ["N", 0.6671, 0.6648, 0.0124], ["N", 0.8355, 0.0007, 0.0149], ["N", 0.6718, 0.1702, 0.0118], ["N", 0.8363, 0.5053, 0.0138], ["N", 0.0023, 0.83, 0.0121], ["N", 0.007, 0.3333, 0.0135], ["Ga", 0.167, 0.6665, 0.0533], ["Ga", 0.334, 0.0005, 0.053], ["Ga", 0.1679, 0.1672, 0.0529], ["Ga", 0.3322, 0.5002, 0.0542], ["Ga", 0.5005, 0.8342, 0.0538], ["Ga", 0.4995, 0.3314, 0.0532], ["Ga", 0.6678, 0.6673, 0.0535], ["Ga", 0.8337, 0.0008, 0.054], ["Ga", 0.6677, 0.1668, 0.0525], ["Ga", 0.8337, 0.5012, 0.0534], ["Ga", 0.0001, 0.8325, 0.0531], ["Ga", 0.0011, 0.3326, 0.0532], ["N", 0.0, 0.5, 0.0666], ["N", 0.1667, 0.8333, 0.0666], ["N", 0.0, 0.0, 0.0666], ["N", 0.1667, 0.3333, 0.0666], ["N", 0.3333, 0.6667, 0.0666], ["N", 0.3333, 0.1667, 0.0666], ["N", 0.5, 0.5, 0.0666], ["N", 0.6667, 0.8333, 0.0666], ["N", 0.5, 0.0, 0.0666], ["N", 0.6667, 0.3333, 0.0666], ["N", 0.8333, 0.6667, 0.0666], ["N", 0.8333, 0.1667, 0.0666], ["Ga", 0.0, 0.5, 0.1069], ["Ga", 0.1667, 0.8333, 0.1069], ["Ga", 0.0, 0.0, 0.1069], ["Ga", 0.1667, 0.3333, 0.1069], ["Ga", 0.3333, 0.6667, 0.1069], ["Ga", 0.3333, 0.1667, 0.1069], ["Ga", 0.5, 0.5, 0.1069], ["Ga", 0.6667, 0.8333, 0.1069], ["Ga", 0.5, 0.0, 0.1069], ["Ga", 0.6667, 0.3333, 0.1069], ["Ga", 0.8333, 0.6667, 0.1069], ["Ga", 0.8333, 0.1667, 0.1069], ["N", 0.1667, 0.6667, 0.1201], ["N", 0.3333, 1.0, 0.1201], ["N", 0.1667, 0.1667, 0.1201], ["N", 0.3333, 0.5, 0.1201], ["N", 0.5, 0.8333, 0.1201], ["N", 0.5, 0.3333, 0.1201], ["N", 0.6667, 0.6667, 0.1201], ["N", 0.8333, 1.0, 0.1201], ["N", 0.6667, 0.1667, 0.1201], ["N", 0.8333, 0.5, 0.1201], ["N", 0.0, 0.8333, 0.1201], ["N", 1.0, 0.3333, 0.1201], ["Ga", 0.1667, 0.6667, 0.1604], ["Ga", 0.3333, 1.0, 0.1604], ["Ga", 0.1667, 0.1667, 0.1604], ["Ga", 0.3333, 0.5, 0.1604], ["Ga", 0.5, 0.8333, 0.1604], ["Ga", 0.5, 0.3333, 0.1604], ["Ga", 0.6667, 0.6667, 0.1604], ["Ga", 0.8333, 1.0, 0.1604], ["Ga", 0.6667, 0.1667, 0.1604], ["Ga", 0.8333, 0.5, 0.1604], ["Ga", 0.0, 0.8333, 0.1604], ["Ga", 1.0, 0.3333, 0.1604], ["N", 0.0, 0.5, 0.1735], ["N", 0.1667, 0.8333, 0.1735], ["N", 0.0, 0.0, 0.1735], ["N", 0.1667, 0.3333, 0.1735], ["N", 0.3333, 0.6667, 0.1735], ["N", 0.3333, 0.1667, 0.1735], ["N", 0.5, 0.5, 0.1735], ["N", 0.6667, 0.8333, 0.1735], ["N", 0.5, 0.0, 0.1735], ["N", 0.6667, 0.3333, 0.1735], ["N", 0.8333, 0.6667, 0.1735], ["N", 0.8333, 0.1667, 0.1735], ["Ga", 0.0, 0.5, 0.2138], ["Ga", 0.1667, 0.8333, 0.2138], ["Ga", 0.0, 0.0, 0.2138], ["Ga", 0.1667, 0.3333, 0.2138], ["Ga", 0.3333, 0.6667, 0.2138], ["Ga", 0.3333, 0.1667, 0.2138], ["Ga", 0.5, 0.5, 0.2138], ["Ga", 0.6667, 0.8333, 0.2138], ["Ga", 0.5, 0.0, 0.2138], ["Ga", 0.6667, 0.3333, 0.2138], ["Ga", 0.8333, 0.6667, 0.2138], ["Ga", 0.8333, 0.1667, 0.2138], ["N", 0.1667, 0.6667, 0.227], ["N", 0.3333, 1.0, 0.227], ["N", 0.1667, 0.1667, 0.227], ["N", 0.3333, 0.5, 0.227], ["N", 0.5, 0.8333, 0.227], ["N", 0.5, 0.3333, 0.227], ["N", 0.6667, 0.6667, 0.227], ["N", 0.8333, 1.0, 0.227], ["N", 0.6667, 0.1667, 0.227], ["N", 0.8333, 0.5, 0.227], ["N", 0.0, 0.8333, 0.227], ["N", 1.0, 0.3333, 0.227], ["H", 0.3333, 1.0, 0.248], ["H", 0.1667, 0.1667, 0.248], ["H", 0.3333, 0.5, 0.248], ["H", 0.5, 0.8333, 0.248], ["H", 0.6667, 0.6667, 0.248], ["H", 0.6667, 0.1667, 0.248], ["H", 0.8333, 0.5, 0.248], ["H", 0.0, 0.8333, 0.248], ["H", 1.0, 0.3333, 0.248], ["Si", 0.2347, 0.3477, 0.9322], ["La", 0.9751, 0.0163, 0.7556], ["O", 0.4001, 0.3522, 0.7513], ["O", 0.8805, 0.8588, 0.6614], ["O", 0.7287, 0.6285, 0.904], ["O", 0.8574, 0.0619, 0.7868], ["O", 0.2378, 0.7177, 0.8467], ["O", 0.7695, 0.6525, 0.8155], ["O", 0.4547, 0.8402, 0.9172], ["O", 0.8828, 0.7467, 0.7696], ["Si", 0.0125, 0.3784, 0.8466], ["Si", 0.3934, 0.8248, 0.9478], ["O", 0.0033, 0.2274, 0.8463], ["O", 0.9738, 0.4675, 0.9648], ["O", 0.6236, 0.7012, 0.7783], ["O", 0.399, 0.4871, 0.6928], ["O", 0.723, 0.2005, 0.8057], ["O", 0.0721, 0.3061, 0.9264], ["O", 0.5229, 0.5027, 0.6112], ["Si", 0.2327, 0.6389, 0.8174], ["O", 0.6498, 0.2229, 0.7109], ["La", 0.0322, 0.7929, 0.8098], ["O", 0.0137, 0.8042, 0.921], ["O", 0.1577, 0.0156, 0.7877], ["O", 0.4964, 0.9723, 0.7318], ["O", 0.7304, 0.1443, 0.7546], ["Si", 0.1004, 0.5022, 0.6313], ["O", 0.389, 0.1481, 0.6941], ["O", 0.0771, 0.4841, 0.8733], ["Si", 0.9686, 0.992, 0.6826], ["Si", 0.8364, 0.4195, 0.9463], ["O", 0.9779, 0.5001, 0.6133], ["O", 0.4418, 0.3497, 0.6538], ["O", 0.1819, 0.2592, 0.7842], ["O", 0.6932, 0.8456, 0.9647], ["O", 0.8786, 0.5382, 0.9235], ["La", 0.2079, 0.4787, 0.7055], ["O", 0.1752, 0.73, 0.8975], ["O", 0.5494, 0.0156, 0.6204], ["O", 0.1867, 0.152, 0.8343], ["Si", 0.9097, 0.2166, 0.9331], ["O", 0.6065, 0.3049, 0.8416], ["O", 0.9378, 0.1889, 0.6124], ["O", 0.6245, 0.34, 0.6137], ["O", 0.029, 0.7542, 0.6392], ["Si", 0.0261, 0.0912, 0.846], ["O", 0.344, 0.4889, 0.9177], ["O", 0.1398, 0.2596, 0.731], ["Si", 0.4185, 0.8777, 0.7042], ["O", 0.5871, 0.9356, 0.7919], ["O", 0.9265, 0.948, 0.8298], ["O", 0.6131, 0.7744, 0.615], ["Si", 0.2618, 0.9976, 0.6845], ["O", 0.2553, 0.3557, 0.9659], ["O", 0.8313, 0.1009, 0.9089], ["O", 0.3754, 0.7215, 0.7125], ["O", 0.8761, 0.1549, 0.9637], ["Si", 0.6944, 0.2274, 0.8372], ["Si", 0.5996, 0.1386, 0.7395], ["La", 0.718, 0.5231, 0.8574], ["O", 0.3493, 0.1345, 0.9614], ["O", 0.5832, 0.2009, 0.6594], ["La", 0.4334, 0.7396, 0.7662], ["O", 0.8103, 0.2859, 0.928], ["O", 0.1186, 0.9981, 0.6873], ["O", 0.7973, 0.6941, 0.6167], ["Si", 0.1907, 0.7922, 0.6389], ["O", 0.2503, 0.8098, 0.608], ["O", 0.1832, 0.6462, 0.6504], ["Si", 0.4838, 0.3361, 0.6232], ["O", 0.5723, 0.6206, 0.8573], ["O", 0.3852, 0.6605, 0.8112], ["O", 0.853, 0.3489, 0.8472], ["O", 0.3408, 0.2174, 0.6105], ["O", 0.7117, 0.894, 0.8752], ["O", 0.0352, 0.3698, 0.653], ["Si", 0.237, 0.1686, 0.8023], ["Si", 0.8376, 0.8695, 0.9526], ["O", 0.3745, 0.6894, 0.9642], ["Si", 0.7279, 0.6396, 0.7823], ["La", 0.6589, 0.8083, 0.8272], ["Si", 0.2495, 0.3444, 0.7554], ["O", 0.7675, 0.1258, 0.6547], ["O", 0.8941, 0.974, 0.7111], ["Si", 0.3529, 0.154, 0.9281], ["O", 0.6356, 0.0901, 0.8563], ["O", 0.5252, 0.2036, 0.7579], ["Si", 0.7251, 0.0843, 0.7859], ["O", 0.9862, 0.9788, 0.9648], ["O", 0.9997, 0.043, 0.8788], ["Si", 0.9296, 0.1981, 0.6457], ["O", 0.5142, 0.9468, 0.6762], ["O", 0.8235, 0.7061, 0.9572], ["O", 0.2711, 0.8809, 0.7031], ["O", 0.2299, 0.807, 0.9497], ["Si", 0.8571, 0.6707, 0.924], ["O", 0.8317, 0.8809, 0.9199], ["O", 0.2796, 0.9964, 0.9132], ["O", 0.6479, 0.4699, 0.7751], ["Si", 0.9371, 0.8268, 0.6336], ["Si", 0.1101, 0.6457, 0.869], ["Si", 0.6342, 0.6529, 0.6271], ["Si", 0.5007, 0.3241, 0.7715], ["Si", 0.5145, 0.4732, 0.6767], ["O", 0.6036, 0.4147, 0.693], ["Si", 0.5562, 0.2502, 0.689], ["O", 0.6164, 0.6164, 0.6591], ["O", 0.189, 0.7124, 0.7936], ["O", 0.108, 0.4736, 0.821], ["Si", 0.8486, 0.9793, 0.8933], ["O", 0.4978, 0.9735, 0.9627], ["O", 0.9823, 0.6613, 0.8566], ["La", 0.5827, 0.0805, 0.9006], ["O", 0.5065, 0.2263, 0.915], ["O", 0.2725, 0.5008, 0.7523], ["O", 0.2129, 0.4984, 0.6087], ["O", 0.0015, 0.1308, 0.6645], ["La", 0.5324, 0.6708, 0.8998], ["O", 0.0102, 0.9598, 0.6142], ["O", 0.2764, 0.9432, 0.6537], ["O", 0.4066, 0.2541, 0.7992], ["Si", 0.599, 0.0656, 0.6517], ["O", 0.6998, 0.3888, 0.9636], ["O", 0.2559, 0.2208, 0.9208], ["Si", 0.172, 0.8344, 0.9199]]}, "definitions": "The barrier for holes is the channel's valence edge less the insulator's, and that for electrons is the insulator's conduction edge less the channel's. By our own rule, the glass's valence edge passes over one filled level for every 20 anions, which in oxides usually puts it 0.2 to 0.7 eV under the highest, and with nitrogen can put it further. Its conduction edge passes over up to as many empty levels that are spread over fewer than ten atoms.", "run_times": ["r²SCAN and HSE06 on the channel's crystal (4 atoms): 11 s on 16 vCPUs (Intel Xeon).", "melt, quench and vibrations of the glass with PET-MAD, 6 runs (116 atoms): 2,178 to 2,872 s each on 4 vCPUs (AMD EPYC).", "r²SCAN relaxation of the glass in the DFT code, 6 runs (116 atoms): 149 to 492 s each on 16 vCPUs (AMD EPYC).", "levels of the glass in the DFT code, once with HSE06 and twice with dielectric-dependent PBE0, 6 runs (116 atoms): 288 to 485 s each on 16 vCPUs (AMD EPYC, Intel Xeon).", "melt and quench of the insulator on the channel with PET-MAD, 10 runs (293 atoms): 665 to 2,904 s each on 16 vCPUs (AMD EPYC, Intel Xeon).", "r²SCAN relaxation of the stack in the DFT code, 10 runs (383 atoms): 423 to 1,124 s each on 16 vCPUs (Intel Xeon)."]}